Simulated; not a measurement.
{"formula": "C10H10CrO5S", "space_group": "P-1", "property": "electric field gradients and quadrupole couplings", "method": {"name": "r²SCAN+rVV10", "program": "dft", "known_error": "In our tests on 74 crystals, 83 quadrupole couplings of various elements lay typically 10% from the measured ones, and within 25% four times in five, though small ones can be far off."}, "notes": ["The gradients are for atoms at rest. Vzz is the tensor's principal value of largest size. A coupling is the size of eQVzz/h, for the isotope's tabulated quadrupole moment Q (Stone, IAEA, INDC(NDS)-0833, 2021). A site's number counts its element's sites in the structure's order.", "Our tests had no ²H. Where water or a CH₃, NH₃ or NH₄ group turns, a measured coupling is an average, and can be far smaller.", "The remaining notes are on the crystal's structure and ground state.", "In a crystal of molecules, the gap in r²SCAN+rVV10 was typically 35 to 45% narrower than by G₀W₀ in our tests."], "caution": "Some of these results are doubtful; see the notes after them.", "structure": {"cell": {"a": 6.005, "b": 8.44, "c": 12.321, "alpha": 77.84, "beta": 80.83, "gamma": 87.24}, "sites": [["Cr", "2i", 0.178, 0.2773, 0.1909], ["H", "2i", 0.086, 0.644, 0.3704], ["H", "2i", 0.1375, 0.3913, 0.5166], ["H", "2i", 0.1253, 0.0982, 0.6123], ["H", "2i", 0.1648, 0.4459, 0.6443], ["H", "2i", 0.1573, 0.151, 0.7397], ["H", "2i", 0.2409, 0.8367, 0.1975], ["H", "2i", 0.3442, 0.9815, 0.078], ["H", "2i", 0.4655, 0.731, 0.3462], ["H", "2i", 0.4681, 0.1297, 0.835], ["H", "2i", 0.496, 0.232, 0.5226], ["C", "2i", 0.0098, 0.7608, 0.6694], ["C", "2i", 0.0249, 0.8271, 0.8726], ["C", "2i", 0.039, 0.4781, 0.1449], ["C", "2i", 0.0976, 0.355, 0.6078], ["C", "2i", 0.1978, 0.188, 0.6484], ["C", "2i", 0.333, 0.0562, 0.2352], ["C", "2i", 0.3675, 0.9314, 0.1644], ["C", "2i", 0.3803, 0.3093, 0.0543], ["C", "2i", 0.3782, 0.3812, 0.2546], ["C", "2i", 0.4528, 0.1896, 0.6134], ["O", "2i", 0.0432, 0.3966, 0.8822], ["O", "2i", 0.1178, 0.7857, 0.5819], ["O", "2i", 0.148, 0.891, 0.911], ["O", "2i", 0.5035, 0.3307, 0.9715], ["O", "2i", 0.4968, 0.4474, 0.2943], ["S", "2i", 0.4171, 0.0114, 0.3613]], "relaxed_in": "r²SCAN+rVV10", "starting_structure": "a measured one from the Crystallography Open Database"}, "values": {"sites": {"Cr": {"Vzz_1e21_V_per_m2": 1.41, "asymmetry": 0.21, "isotope": "53Cr", "quadrupole_coupling_size_MHz": 5.12, "highest_NQR_line_MHz": 2.58}, "H1": {"Vzz_1e21_V_per_m2": 2.84, "asymmetry": 0.03, "isotope": "2H", "quadrupole_coupling_size_MHz": 0.196, "highest_NQR_line_MHz": 0.149}, "H2": {"Vzz_1e21_V_per_m2": 2.82, "asymmetry": 0.03, "isotope": "2H", "quadrupole_coupling_size_MHz": 0.195, "highest_NQR_line_MHz": 0.148}, "H3": {"Vzz_1e21_V_per_m2": 2.72, "asymmetry": 0.03, "isotope": "2H", "quadrupole_coupling_size_MHz": 0.188, "highest_NQR_line_MHz": 0.142}, "H4": {"Vzz_1e21_V_per_m2": 2.82, "asymmetry": 0.03, "isotope": "2H", "quadrupole_coupling_size_MHz": 0.195, "highest_NQR_line_MHz": 0.147}, "H5": {"Vzz_1e21_V_per_m2": 2.74, "asymmetry": 0.04, "isotope": "2H", "quadrupole_coupling_size_MHz": 0.189, "highest_NQR_line_MHz": 0.144}, "H6": {"Vzz_1e21_V_per_m2": 2.74, "asymmetry": 0.02, "isotope": "2H", "quadrupole_coupling_size_MHz": 0.189, "highest_NQR_line_MHz": 0.143}, "H7": {"Vzz_1e21_V_per_m2": 2.82, "asymmetry": 0.04, "isotope": "2H", "quadrupole_coupling_size_MHz": 0.195, "highest_NQR_line_MHz": 0.148}, "H8": {"Vzz_1e21_V_per_m2": 2.77, "asymmetry": 0.03, "isotope": "2H", "quadrupole_coupling_size_MHz": 0.191, "highest_NQR_line_MHz": 0.145}, "H9": {"Vzz_1e21_V_per_m2": 2.77, "asymmetry": 0.04, "isotope": "2H", "quadrupole_coupling_size_MHz": 0.192, "highest_NQR_line_MHz": 0.146}, "H10": {"Vzz_1e21_V_per_m2": 2.71, "asymmetry": 0.04, "isotope": "2H", "quadrupole_coupling_size_MHz": 0.187, "highest_NQR_line_MHz": 0.142}, "C1": {"Vzz_1e21_V_per_m2": -6.92, "asymmetry": 0.04}, "C2": {"Vzz_1e21_V_per_m2": -7.0, "asymmetry": 0.04}, "C3": {"Vzz_1e21_V_per_m2": -6.69, "asymmetry": 0.06}, "C4": {"Vzz_1e21_V_per_m2": 0.64, "asymmetry": 0.73}, "C5": {"Vzz_1e21_V_per_m2": 0.95, "asymmetry": 0.62}, "C6": {"Vzz_1e21_V_per_m2": 6.57, "asymmetry": 0.65}, "C7": {"Vzz_1e21_V_per_m2": 0.87, "asymmetry": 0.86}, "C8": {"Vzz_1e21_V_per_m2": -7.01, "asymmetry": 0.04}, "C9": {"Vzz_1e21_V_per_m2": -6.91, "asymmetry": 0.05}, "C10": {"Vzz_1e21_V_per_m2": 2.57, "asymmetry": 0.23}, "O1": {"Vzz_1e21_V_per_m2": 1.09, "asymmetry": 0.88, "Vzz_axis": "at 88° to its shortest bond (to C)", "isotope": "17O", "quadrupole_coupling_size_MHz": 0.677, "highest_NQR_line_MHz": 0.183}, "O2": {"Vzz_1e21_V_per_m2": -1.42, "asymmetry": 0.09, "Vzz_axis": "towards a neighbouring C", "isotope": "17O", "quadrupole_coupling_size_MHz": 0.878, "highest_NQR_line_MHz": 0.263}, "O3": {"Vzz_1e21_V_per_m2": -1.63, "asymmetry": 0.28, "Vzz_axis": "towards a neighbouring C", "isotope": "17O", "quadrupole_coupling_size_MHz": 1.01, "highest_NQR_line_MHz": 0.299}, "O4": {"Vzz_1e21_V_per_m2": -1.68, "asymmetry": 0.39, "Vzz_axis": "towards a neighbouring C", "isotope": "17O", "quadrupole_coupling_size_MHz": 1.04, "highest_NQR_line_MHz": 0.302}, "O5": {"Vzz_1e21_V_per_m2": -1.33, "asymmetry": 0.25, "Vzz_axis": "towards a neighbouring C", "isotope": "17O", "quadrupole_coupling_size_MHz": 0.822, "highest_NQR_line_MHz": 0.244}, "S": {"Vzz_1e21_V_per_m2": 15.5, "asymmetry": 0.26, "isotope": "33S", "quadrupole_coupling_size_MHz": 26.0, "highest_NQR_line_MHz": 13.1}}}, "ground_state": {"method": "r²SCAN+rVV10", "program": "dft", "energy_above_hull_meV_per_atom": 342, "magnetic_order": "none"}, "notes_on_the_results": {"notes": ["By Löwdin's projections, O2's p orbital along the axis of Vzz holds 1.57 electrons, and the two across it 1.50 each on average; O3's p orbital along the axis of Vzz holds 1.58 electrons, and the two across it 1.49 each on average; O4's p orbital along the axis of Vzz holds 1.58 electrons, and the two across it 1.49 each on average. These counts move charge from anions to cations, so they compare only between sites with like neighbours, and to about 0.03 electron. In our tests an imbalance of under 0.2 electron followed the gradient poorly.", "Where the asymmetry is near 1, Vzz's sign and axis say little."]}, "run_times": {"this_property": ["r²SCAN+rVV10 single point with electric field gradients (54 atoms, 72 k-points): 26 s on 16 vCPUs (AMD EPYC).", "r²SCAN+rVV10 single point (54 atoms, 72 k-points): 41 s on 16 vCPUs (AMD EPYC).", "Together these used 18 vCPU-minutes."]}}